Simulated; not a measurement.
{"series": "Core levels after a step on bare Cu(111): first MCl₅ dissociates at its bond to Cl; and in this step the fragment gives Cl to the face", "what_changes": "the central atom M", "about": "These values are gathered from the members' own records, and the series may have further members that aren't given here. A pair of members is compared in the methods that have both. The methods disagree on it if two put it in opposite orders, each by more than any stated margin, and it's otherwise too close to tell if one is within that margin. Signs are counted likewise. A percentage is null where the mean size is within the margin. Agreement between methods doesn't show that they're right.", "quantities": [{"quantity": "Cl 2p3/2 binding energy from the Fermi level, in eV", "methods_and_checks": ["Plane-wave PAW DFT in VASP 6.6.1, as the difference of total energies with and without a core hole, corrected on a surface for the hole's periodic images. Each functional takes the same structure, which r²SCAN+rVV10 in our DFT code relaxed, mostly from a learned potential's proposal. Each element's binding energies are tied to one measured line, so the functionals' agreement on their size shows little, and it's their changes between members that test them. The runs have a frozen core, and on our test molecules r²SCAN's 2p shifts of Al, Si, P and S were on average 6 to 7% larger than all-electron PySCF's, by up to 0.6 eV, and some metals' were off by as large a share or more. A small shift whose initial- and final-state parts nearly cancel can be off by a larger one. A member with unlike atoms of an element gives the sort that its note names. Unless the quantity names an element, that atom can be of another element from one member to the next, as the one that binds comes first. Outside metals each face has its own zero, its vacuum level, so a change of binding energy between faces includes that of their potentials, and spectra wouldn't show it as it stands. Members can differ in their site and coverage, and their own records have the known errors."], "members": [{"member": "Mo", "note": "2p3/2 of Cl, bonded to 3 Cu of the surface; its sort is unchecked against measurements", "r²SCAN": 198.29, "RPBE": 198.35, "PBEsol": 198.37}, {"member": "W", "note": "2p3/2 of Cl, bonded to 3 Cu of the surface; its sort is unchecked against measurements", "r²SCAN": 198.26, "RPBE": 198.34, "PBEsol": 198.38}], "agreement": {"margin": 0.1, "all methods": {"on_each_member's_sign": {"agree": 2, "disagree": 0}, "on_each_pair's_order": {"agree": 0, "disagree": 0, "too_close_to_tell": 1}}, "RPBE against r²SCAN": {"on_each_member's_sign": {"agree": 2, "disagree": 0}, "on_each_pair's_order": {"agree": 0, "disagree": 0, "too_close_to_tell": 1}, "mean_difference": 0.07, "mean_absolute_difference_as_percent_of_the_mean_size": 0.0, "mean_absolute_difference_in_changes_between_members_as_percent_of_their_mean_size": null}, "PBEsol against r²SCAN": {"on_each_member's_sign": {"agree": 2, "disagree": 0}, "on_each_pair's_order": {"agree": 0, "disagree": 0, "too_close_to_tell": 1}, "mean_difference": 0.1, "mean_absolute_difference_as_percent_of_the_mean_size": 0.1, "mean_absolute_difference_in_changes_between_members_as_percent_of_their_mean_size": null}}}, {"quantity": "shift from the substrate's own line, of a surface atom that the species has changed, in eV", "methods_and_checks": ["Plane-wave PAW DFT in VASP 6.6.1, as the difference of total energies with and without a core hole, corrected on a surface for the hole's periodic images. Each functional takes the same structure, which r²SCAN+rVV10 in our DFT code relaxed, mostly from a learned potential's proposal. Each element's binding energies are tied to one measured line, so the functionals' agreement on their size shows little, and it's their changes between members that test them. The runs have a frozen core, and on our test molecules r²SCAN's 2p shifts of Al, Si, P and S were on average 6 to 7% larger than all-electron PySCF's, by up to 0.6 eV, and some metals' were off by as large a share or more. A small shift whose initial- and final-state parts nearly cancel can be off by a larger one. A member with unlike atoms of an element gives the sort that its note names. Unless the quantity names an element, that atom can be of another element from one member to the next, as the one that binds comes first. Outside metals each face has its own zero, its vacuum level, so a change of binding energy between faces includes that of their potentials, and spectra wouldn't show it as it stands. Members can differ in their site and coverage, and their own records have the known errors."], "members": [{"member": "Mo", "note": "2p3/2 of surface Cu bonded to 9 Cu, and to Cl of the species; its sort is unchecked against measurements", "r²SCAN": -0.18, "RPBE": -0.2, "PBEsol": -0.19}, {"member": "W", "note": "2p3/2 of surface Cu bonded to 9 Cu, and to Cl of the species; its sort is unchecked against measurements", "r²SCAN": -0.23, "RPBE": -0.23, "PBEsol": -0.23}], "agreement": {"margin": 0.1, "all methods": {"on_each_member's_sign": {"agree": 2, "disagree": 0}, "on_each_pair's_order": {"agree": 0, "disagree": 0, "too_close_to_tell": 1}}, "RPBE against r²SCAN": {"on_each_member's_sign": {"agree": 2, "disagree": 0}, "on_each_pair's_order": {"agree": 0, "disagree": 0, "too_close_to_tell": 1}, "mean_difference": -0.01, "mean_absolute_difference_as_percent_of_the_mean_size": 4.9, "mean_absolute_difference_in_changes_between_members_as_percent_of_their_mean_size": null}, "PBEsol against r²SCAN": {"on_each_member's_sign": {"agree": 2, "disagree": 0}, "on_each_pair's_order": {"agree": 0, "disagree": 0, "too_close_to_tell": 1}, "mean_difference": -0.005, "mean_absolute_difference_as_percent_of_the_mean_size": 2.4, "mean_absolute_difference_in_changes_between_members_as_percent_of_their_mean_size": null}}}]}